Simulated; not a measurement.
{"formula": "NiPdO3", "space_group": "C2/c", "property": "magnetic ground state among collinear orders", "method": {"name": "r²SCAN+U (U = 2.4 eV on Ni)", "program": "dft", "known_error": "On oxides and halides with a U in our tests, it told rightly whether a magnet has a net moment or is an antiferromagnet in 158 of 184, missed measured ordered moments by 0.3 μB on average, and gave an order to 10 of 11 that really have none. Its competing phases and elements may have used any of our builds. Put on one zero, their energies agreed within 0.13 meV per atom in nine of ten, but about one magnetic run in fifty ended in another state."}, "notes": ["The moments are spins alone, and a site's is that within a sphere whose radius is about 0.4 of its atom's shortest bond.", "A label such as O1 counts that element's sites, in the structure's order.", "In our tests on oxides of divalent Mn or Ni, the gap in r²SCAN with a U was mostly too narrow, by up to 1.8 eV."], "caution": "Some of these results are doubtful; see the notes after them.", "values": {"magnetic_order": "antiferromagnetic", "kind_of_order_is_decided_in_this_method": true, "net_moment_μB_per_formula_unit": 0.0, "site_moments_μB": {"Ni": [1.58, -1.58], "O1": [0.06, -0.06]}, "list_of_orders": [{"order": "the ground state's order (spins opposed in all of the Ni–Ni pairs at 3.15 Å, none at 3.58 Å and all at 3.70 Å)", "energy_meV_per_magnetic_atom": -17.9}, {"order": "spins opposed in all of the Ni–Ni pairs at 3.15 Å, half at 3.58 Å and all at 3.70 Å", "energy_meV_per_magnetic_atom": -17.5}, {"order": "spins opposed in all of the Ni–Ni pairs at 3.15 Å, all at 3.58 Å and all at 3.70 Å", "energy_meV_per_magnetic_atom": -17.1}, {"order": "spins opposed in all of the Ni–Ni pairs at 3.15 Å, half at 3.58 Å and none at 3.70 Å", "energy_meV_per_magnetic_atom": -15.4}, {"order": "parallel spins", "energy_meV_per_magnetic_atom": 0}]}, "structure": {"cell": {"a": 9.799, "b": 8.723, "c": 5.277, "beta": 94.16}, "sites": [["Ni", "8f", 0.19, 0.0986, 0.2922], ["Pd", "4e", 0, 0.4116, 0.25], ["Pd", "4e", 0, 0.7672, 0.25], ["O", "8f", 0.1057, 0.2539, 0.0851], ["O", "8f", 0.1077, 0.4152, 0.5942], ["O", "8f", 0.134, 0.0889, 0.6284]], "relaxed_in": "r²SCAN+U (U = 2.4 eV on Ni)", "starting_structure": "a calculated one from the Alexandria database"}, "ground_state": {"method": "r²SCAN+U", "program": "dft", "energy_above_hull_meV_per_atom": 151}, "notes_on_the_results": {"notes": ["By their coarse meshes of k-points, the list's energies can be several meV off.", "In a separate calculation of its elastic constants at 0 K, a strain lowered the structure's energy, so it came out mechanically unstable. These values are for it undistorted.", "The crystal lies 151 meV per atom above another structure of this formula, one built by analogy with a form of NiVO₃, in space group R-3.", "Spins are opposed in all of the Ni–Ni pairs at 3.15 Å and in none at 3.58 Å. The spins form (110) layers 1.2 to 2.8 Å apart, two up and two down.", "This is the lowest state found from 13 collinear starts. The list's distances and energies, per Ni, are from rougher runs with fewer k-points, on the structure relaxed from parallel spins. With the two compared states relaxed and with the full k-points, this state lies 19.2 meV per Ni below parallel spins. The list leaves out further states, from −15.4 up.", "The electrons with a U may settle in several states, and this is the lowest that a search found in this cell."]}}